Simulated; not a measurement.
{"series": "Guests put into the same voids of amorphous TiSi, in which only the guest changes", "guest": "Mo", "host": "amorphous TiSi", "what": "One extra Mo atom, put in turn into each cell's roomiest void and the roomiest that lies 4.5 Å or more from that, and the lowest way that was found out of the place in which it comes to rest. That can be the site of a host atom, which it has pushed away. These are single hops, often uphill or with neighbours moving too, and not a path across the film.", "method": "Plane-wave PAW DFT in our DFT code, in neutral cells at the host's own lattice, with a Gaussian smearing of 0.1 eV and no vibrational terms. r²SCAN relaxed the atoms to about 0.025 eV/Å, and ran climbing-image elastic bands to 0.06, at the one k-point (¼, ¼, ¼) and without the program's default test that a top has only one unstable direction. Its energies are single points with a search for lower electronic states, on a shifted 2×2×2 mesh, with a smooth cutoff centred on 510 eV, and are extrapolated to no smearing. PBEsol and RPBE have the same structures, scaled to the host's volume in that functional, with no relaxation or search of their own, so a very low barrier can come out negative. They start from r²SCAN's state, or for a foreign guest from V to Ni afresh, with a moment on it.", "search": "The learned potential PET-MAD-S 1.6 let the guest fall, up to six times, to any lower state that it found within 2 Å or behind a barrier under 0.3 eV. It then pulled it in up to 16 directions until it rested in a well 2 Å or more away, and relaxed up to six of those paths. r²SCAN ran up to four of the lowest. From r²SCAN's start, another learned potential then made bands to up to 32 points around the guest, and r²SCAN ran up to three of the lowest. Where r²SCAN met a lower start, both searches proposed again from there, for up to six rounds in all. r²SCAN's lowest band from the last start that moves the guest 1.8 Å or more is given, with any that ends in a well preferred. In 1 of the voids a like guest's result pointed to a much lower path or site, so its path, or its whole structure with this guest in its place, was tried too, with more rounds from any lower start. ", "definitions": "The solution energy is the cell's with the guest, less the host's and that of an atom of the guest's element. Where the host relaxed to a lower state once the guest was taken out, that state is the reference (host_settled_by_eV). The barrier is the path's top over its start, and the top over the element is the sum of those two. Any settling of the glass along the path counts in its top and end. An element's reference is its crystal, relaxed in each functional: body-centred cubic Mo. A rate is (kT/h) exp(−barrier/kT), with that prefactor assumed, for a guest that is already at the start. It ignores the hop back, and so is no rate of diffusion. Neighbours lie within 0.45 Å of the sum of the two covalent radii. Charges and volumes are Bader's, and are null where the program warned of unstable basins at or beside the guest, and for Be, whose charges proved erratic. Moments are Hirshfeld's, and in a host that is otherwise no magnet a small one on the cell alone may be an artefact. atoms_near lists those within 3.6 Å of the guest, by their x, y and z from it in Å. band is at the one k-point, and gives each image's distance of the guest from its start in Å, and its energy in eV. Of the other bands, an unfinished one was usually stopped as too high, so its top is no saddle, and one to no well ends under 0.05 eV below its top. band's_warnings are the program's own codes. estimated_change_at_a_relaxed_volume_eV comes from the pressures and the bulk modulus, and isn't included in any value.", "lab_check": "This missed its check. It rests on three loose measurements of Cu's activation energy, with a mark of 25% on average. The last probably includes the energy of solution, and our mean top over the element is 58% under it. We found no value that we could use for amorphous Ta–N, Ta–Si–N, Ti–Si–N, W–N or a carbide. In 32 scored cases in metallic glasses the same barrier was on average 53% off, and too low in all. So these single hops' barriers and rates shouldn't be taken for those of long-range diffusion. No solution energy was checked.", "known_errors": "Sites differ, so in nitrides and carbides a case's mean solution energy has a standard error of about 0.24 eV (34% of its typical size), and its mean barrier one of 0.23 eV (18%). In other hosts those are 0.16 eV (26%) and 0.18 eV (16%). A missed path leaves a barrier too high, and a missed site leaves a solution energy too high and usually its barrier too low. A settling of the glass that no run exposed counts as binding, and leaves a solution energy too low. The later rounds of the search lowered the first round's top by over 0.1 eV in 161 of 791 voids. In 5% of hops the motion across the top is chiefly the host's, so the barrier of the guest's own step may differ. In 15 cases, a search twice as hard from another seed moved 90 solution energies by a mean of 0.24 eV (31% of their mean size): 22 down and 14 up by over 0.1 eV, and at worst by 2.0. It moved 88 barriers by a mean of 0.29 eV (22% of their mean size): 22 down and 24 up by over 0.1 eV, and at worst by 2.5. It moved those 15 cases' mean barriers by a mean of 0.16 eV (12% of their mean size). Going from the one k-point to the mesh moved 1309 barriers of voids and vacancies by a mean of 0.05 eV (5% of their mean size), and a 3×3×3 mesh then moved 16 voids' barriers by a mean of 0.02 eV (1% of their mean size). VASP's r²SCAN, on the same structures, differed from 23 barriers by a mean of 0.005 eV (0.5% of their mean size). The test of a top's order left 13 voids' barriers unchanged, 12 of them in metallic glasses. Three more, in trial cells of nitrides, gave no comparison, as the repeat found a lower start. No larger cell was tried.", "the_host": {"cells": "3 periodic cells with no surface, chosen from four or five for a low energy and no strong Bragg peak, though so small a cell can be partly ordered or demixed. Learned potentials quenched them from the melt (NEP89, under 1 GPa, at about 2, 10 and 30 K/ps). The learned PET-MAD-S 1.6 annealed each briefly and kept whichever of 450 or more local disturbances, swaps of unlike atoms among them, lowered it, and r²SCAN relaxed it to about zero stress. Such a glass can still settle further, and a deposited film can be more porous, less pure or crystalline.", "atoms_in_a_cell": {"Si": 54, "Ti": 54}, "in_r²SCAN_without_spin": {"density_g_cm3": 4.21, "one_cell's_rough_bulk_modulus_GPa": 140, "states_at_the_Fermi_level_per_eV_and_atom": 0.58, "mean_Bader_charges_e": {"Si": -1.16, "Ti": 1.16}}}, "over_the_voids": {"solution_energy_eV": {"count": 6, "mean": {"r²SCAN": -0.07, "PBEsol": 0.02, "RPBE": -0.04}, "r²SCAN's_range": [-0.4, 0.27], "r²SCAN's_standard_error": 0.1, "methods'_agreement_beyond_0.05_eV": {"on_each_member's_sign": {"agree": 2, "disagree": 0, "too_close_to_tell": 4}, "on_each_pair's_order": {"agree": 11, "disagree": 0, "too_close_to_tell": 4}}}, "barrier_eV": {"count": 6, "mean": {"r²SCAN": 1.73, "PBEsol": 1.65, "RPBE": 1.58}, "r²SCAN's_range": [1.29], "r²SCAN's_standard_error": 0.13, "methods'_agreement_beyond_0.05_eV": {"on_each_member's_sign": {"agree": 6, "disagree": 0}, "on_each_pair's_order": {"agree": 12, "disagree": 0, "too_close_to_tell": 3}}}, "top_over_the_element_eV": {"count": 6, "mean": {"r²SCAN": 1.66, "PBEsol": 1.68, "RPBE": 1.55}, "r²SCAN's_range": [1.13, 2.18], "r²SCAN's_standard_error": 0.15, "methods'_agreement_beyond_0.05_eV": {"on_each_member's_sign": {"agree": 6, "disagree": 0}, "on_each_pair's_order": {"agree": 12, "disagree": 1, "too_close_to_tell": 2}}}}, "voids": [{"cell": 1, "doubts": ["Some of these results are doubtful; see the notes after them."], "solution_energy_eV": {"r²SCAN": -0.4, "RPBE": -0.29}, "barrier_eV": {"PBEsol": 1.79, "RPBE": 1.67}, "top_over_the_element_eV": {"PBEsol": 1.63, "RPBE": 1.38}, "end_over_start_eV": {"PBEsol": 0.16, "RPBE": 0.29}, "log10_of_the_hop's_rate_per_s": {"100 °C": {"r²SCAN": -12.7, "PBEsol": -11.3, "RPBE": -9.7, "spread": 3.0}, "400 °C": {"r²SCAN": -1.0, "PBEsol": -0.2, "RPBE": 0.6, "spread": 1.6}}, "in_r²SCAN": {"start's_distance_from_the_void_Å": 0.8, "at_the_start": {"neighbours": {"Si": {"count": 6, "shortest_Å": 2.35, "mean_Å": 2.46}, "Ti": {"count": 7, "shortest_Å": 2.88, "mean_Å": 3.22}}, "charge_e": null, "moment_μB": 0.0}, "host_atoms_displaced_over_1_Å_at_the_start": {"Si": 2, "Ti": 2}, "rise_in_the_cell's_pressure_on_insertion_GPa": 1.7, "estimated_change_at_a_relaxed_volume_eV": {"solution_energy": -0.1, "barrier": -0.05}, "at_the_top": {"neighbours": {"Si": {"count": 7, "shortest_Å": 2.41, "mean_Å": 2.55}, "Ti": {"count": 5, "shortest_Å": 2.86, "mean_Å": 3.27}}, "charge_e": -0.05, "volume_Å³": 16.6, "moment_μB": 0.0, "cell's_moment_μB": 0.6, "atoms_near": "Si 1.24 -1.79 1.02; Si -0.54 2.36 -0.26; Si -2.29 -0.27 -0.87; Si 2.39 0.05 -0.68; Si 1.37 1.63 1.36; Si -1.65 -0.23 1.96; Ti -0.85 -2.59 -0.85; Si -0.42 -0.89 -2.82; Ti 1.64 -2.22 -1.61; Ti 0.77 -0.46 3.17; Ti 1.98 2.68 -0.96; Ti -0.82 2.19 2.63"}, "moving_most_across_the_top": "Ti, 4.1 Å from the guest", "at_the_end": {"neighbours": {"Si": {"count": 7, "shortest_Å": 2.37, "mean_Å": 2.58}, "Ti": {"count": 5, "shortest_Å": 2.58, "mean_Å": 2.91}}, "charge_e": -0.18, "volume_Å³": 15.9, "moment_μB": 0.0}, "jump_Å": 2.85, "neighbours_left_behind": 9, "other_atoms_that_moved_over_1_Å": ["Ti 2.1", "Si 1.6"], "band": [[0.0, 0.0], [0.1, 0.23], [0.5, 1.02], [0.7, 1.33], [0.7, 1.95], [0.6, 1.53], [1.0, 1.72], [1.9, 1.75], [2.4, 1.16], [2.7, 0.6], [2.9, 0.36]], "other_bands'_tops_eV": ["2.37 (unfinished)", "2.37 (unfinished)", "2.49 (unfinished)", "2.83 (unfinished)", "3.04 (unfinished)"], "moved_with_spin": false, "rise_in_the_cell's_pressure_from_start_to_top_GPa": 0.37}, "notes_on_the_results": {"doubts": ["The motion across the top is chiefly that of other atoms, so the barrier of the hopping atom's own step may differ."]}}, {"cell": 1, "doubts": ["Some of these results are doubtful; see the notes after them."], "solution_energy_eV": {"r²SCAN": -0.25, "PBEsol": -0.04, "RPBE": -0.21}, "barrier_eV": {"r²SCAN": 1.38, "PBEsol": 1.26, "RPBE": 1.26}, "top_over_the_element_eV": {"r²SCAN": 1.13, "PBEsol": 1.22, "RPBE": 1.05}, "end_over_start_eV": {"r²SCAN": 1.37, "PBEsol": 1.51, "RPBE": 1.33}, "log10_of_the_hop's_rate_per_s": {"100 °C": {"r²SCAN": -5.8, "PBEsol": -4.1, "RPBE": -4.1, "spread": 1.7}, "400 °C": {"r²SCAN": 2.8, "PBEsol": 3.7, "RPBE": 3.7, "spread": 0.9}}, "in_r²SCAN": {"start's_distance_from_the_void_Å": 0.4, "at_the_start": {"neighbours": {"Si": {"count": 6, "shortest_Å": 2.36, "mean_Å": 2.52}, "Ti": {"count": 8, "shortest_Å": 2.6, "mean_Å": 3.16}}, "charge_e": -0.25, "volume_Å³": 16.8, "moment_μB": 0.0, "cell's_moment_μB": 0.6}, "host_atoms_displaced_over_1_Å_at_the_start": {"Si": 1}, "rise_in_the_cell's_pressure_on_insertion_GPa": 1.79, "estimated_change_at_a_relaxed_volume_eV": {"solution_energy": -0.12, "barrier": -0.01}, "at_the_top": {"neighbours": {"Si": {"count": 6, "shortest_Å": 2.4, "mean_Å": 2.58}, "Ti": {"count": 5, "shortest_Å": 2.53, "mean_Å": 2.85}}, "charge_e": -0.4, "volume_Å³": 17.0, "moment_μB": 0.0, "atoms_near": "Si 1.26 1.99 -0.49; Si -0.14 -0.52 -2.35; Ti 0.63 0.48 2.40; Si 0.76 -1.95 1.46; Si -2.55 0.37 -0.16; Ti 1.75 -1.65 -0.98; Si -1.36 1.88 1.39; Ti -1.26 -2.44 -0.30; Si -1.62 -1.11 2.03; Ti -0.93 2.11 -1.64; Si 3.24 0.59 -0.57; Ti 2.01 0.83 -2.80"}, "moving_most_across_the_top": "the guest", "at_the_end": {"neighbours": {"Si": {"count": 4, "shortest_Å": 2.37, "mean_Å": 2.47}, "Ti": {"count": 7, "shortest_Å": 2.51, "mean_Å": 3.08}}, "charge_e": -0.29, "volume_Å³": 18.9, "moment_μB": 0.0}, "jump_Å": 2.86, "neighbours_left_behind": 9, "other_atoms_that_moved_over_1_Å": ["Si 2.0", "Ti 1.2"], "band": [[0.0, 0.0], [0.2, 0.09], [0.6, 0.7], [1.2, 1.41], [1.6, 1.06], [1.7, 0.61], [1.7, 0.45], [1.8, 0.81], [2.2, 1.27], [2.8, 1.23], [2.9, 1.3]], "band's_warnings": ["neb_end_point"], "other_bands'_tops_eV": ["1.79 (unfinished)", "2.55 (unfinished)", "2.82 (unfinished)", "1.95 (unfinished)"], "moved_with_spin": false, "rise_in_the_cell's_pressure_from_start_to_top_GPa": 0.08}, "notes_on_the_results": {"doubts": ["The end lies under 0.05 eV below the top, on the band or in the single points, so the guest may fall straight back."]}}, {"cell": 2, "solution_energy_eV": {"r²SCAN": -0.09, "PBEsol": 0.0, "RPBE": -0.05}, "barrier_eV": {"r²SCAN": 2.0, "PBEsol": 2.01, "RPBE": 1.86}, "top_over_the_element_eV": {"PBEsol": 2.0, "RPBE": 1.81}, "end_over_start_eV": {"r²SCAN": 1.69, "PBEsol": 1.84, "RPBE": 1.63}, "log10_of_the_hop's_rate_per_s": {"100 °C": {"r²SCAN": -14.1, "PBEsol": -14.2, "RPBE": -12.2, "spread": 2.0}, "400 °C": {"r²SCAN": -1.8, "PBEsol": -1.9, "RPBE": -0.8, "spread": 1.1}}, "in_r²SCAN": {"start's_distance_from_the_void_Å": 0.3, "at_the_start": {"neighbours": {"Si": {"count": 6, "shortest_Å": 2.36, "mean_Å": 2.53}, "Ti": {"count": 7, "shortest_Å": 2.61, "mean_Å": 3.06}}, "charge_e": -0.25, "volume_Å³": 16.6, "moment_μB": 0.0, "atoms_near": "Si 0.55 -1.01 -2.06; Si 1.53 -0.78 1.64; Si -1.77 1.65 -0.50; Si -1.80 -1.59 0.59; Ti -0.01 1.76 1.93; Si 1.68 2.04 -0.12; Ti -2.06 -0.79 -1.76; Si 2.18 -1.83 -0.35; Ti 0.42 1.71 -2.33; Ti -0.49 -1.63 2.75; Ti 2.93 0.27 -1.37; Ti -2.82 0.49 1.57; Ti -0.07 -3.25 -0.77; Si 2.80 1.21 1.76"}, "host_atoms_displaced_over_1_Å_at_the_start": {}, "rise_in_the_cell's_pressure_on_insertion_GPa": 1.25, "estimated_change_at_a_relaxed_volume_eV": {"solution_energy": -0.06, "barrier": -0.06}, "at_the_top": {"neighbours": {"Si": {"count": 5, "shortest_Å": 2.3, "mean_Å": 2.48}, "Ti": {"count": 7, "shortest_Å": 2.58, "mean_Å": 3.04}}, "charge_e": -0.27, "volume_Å³": 17.0, "moment_μB": 0.0, "atoms_near": "Si 0.15 0.18 -2.29; Si 1.59 0.41 1.71; Si -2.26 0.13 0.90; Ti -0.15 -2.23 -1.30; Si 2.49 -0.81 -0.04; Si -0.77 -2.31 1.06; Ti -0.45 -0.44 2.78; Ti -0.08 2.41 1.54; Ti -2.34 0.23 -1.73; Ti 2.63 1.42 -1.07; Si -1.97 2.70 -0.21; Ti 0.04 2.73 -2.05; Ti 1.82 -2.18 2.03; Si -2.81 -2.06 -0.58"}, "moving_most_across_the_top": "Si, 7.8 Å from the guest", "at_the_end": {"neighbours": {"Si": {"count": 6, "shortest_Å": 2.35, "mean_Å": 2.49}, "Ti": {"count": 7, "shortest_Å": 2.4, "mean_Å": 3.01}}, "charge_e": -0.35, "volume_Å³": 16.0, "moment_μB": 0.0}, "jump_Å": 2.37, "neighbours_left_behind": 5, "other_atoms_that_moved_over_1_Å": ["Ti 1.6", "Si 1.2", "Ti 1.1"], "band": [[0.0, 0.0], [0.0, 0.28], [0.3, 0.78], [0.8, 1.09], [0.8, 1.31], [1.1, 1.74], [1.3, 1.96], [1.4, 1.92], [1.7, 1.93], [2.3, 1.6], [2.4, 1.53]], "other_bands'_tops_eV": ["2.19 (unfinished)", "2.33 (unfinished)", "2.45 (unfinished)", "2.45 (unfinished)", "2.56 (unfinished)"], "moved_with_spin": false, "rise_in_the_cell's_pressure_from_start_to_top_GPa": 0.54}}, {"cell": 2, "took_the_site_of_a_host_atom": "Ti", "doubts": ["Some of these results are doubtful; see the notes after them."], "solution_energy_eV": {"r²SCAN": 0.27, "PBEsol": 0.32, "RPBE": 0.3}, "barrier_eV": {"r²SCAN": 1.29, "PBEsol": 1.21, "RPBE": 1.19}, "top_over_the_element_eV": {"r²SCAN": 1.56, "PBEsol": 1.53}, "end_over_start_eV": {"r²SCAN": 0.88, "PBEsol": 0.86, "RPBE": 0.81}, "log10_of_the_hop's_rate_per_s": {"100 °C": {"r²SCAN": -4.5, "PBEsol": -3.5, "RPBE": -3.2, "spread": 1.3}, "400 °C": {"r²SCAN": 3.5, "PBEsol": 4.1, "RPBE": 4.2, "spread": 0.7}}, "in_r²SCAN": {"start's_distance_from_the_void_Å": 2.6, "at_the_start": {"neighbours": {"Si": {"count": 5, "shortest_Å": 2.4, "mean_Å": 2.49}, "Ti": {"count": 7, "shortest_Å": 2.67, "mean_Å": 3.06}}, "charge_e": -0.32, "volume_Å³": 17.9, "moment_μB": 0.0}, "host_atoms_displaced_over_1_Å_at_the_start": {"Si": 1, "Ti": 1}, "rise_in_the_cell's_pressure_on_insertion_GPa": 1.32, "estimated_change_at_a_relaxed_volume_eV": {"solution_energy": -0.06, "barrier": 0.0}, "at_the_top": {"neighbours": {"Si": {"count": 7, "shortest_Å": 2.46, "mean_Å": 2.67}, "Ti": {"count": 7, "shortest_Å": 2.68, "mean_Å": 3.09}}, "charge_e": -0.07, "volume_Å³": 17.3, "moment_μB": 0.0}, "moving_most_across_the_top": "Si, 4.2 Å from the guest", "at_the_end": {"neighbours": {"Si": {"count": 7, "shortest_Å": 2.5, "mean_Å": 2.65}, "Ti": {"count": 6, "shortest_Å": 2.65, "mean_Å": 3.14}}, "charge_e": -0.02, "volume_Å³": 17.0, "moment_μB": 0.0}, "jump_Å": 2.18, "neighbours_left_behind": 5, "other_atoms_that_moved_over_1_Å": ["Ti 2.4", "Si 2.3", "Si 1.8", "Ti 1.4", "Si 1.1"], "band": [[0.0, 0.0], [0.1, 0.15], [0.6, 0.26], [1.2, 1.03], [1.5], [1.6, 1.09], [1.9, 1.06], [2.2, 0.83], [2.3, 0.92], [2.2, 0.87], [2.2, 0.78]], "other_bands'_tops_eV": ["1.42 (unfinished)", "1.73 (unfinished)", "1.79 (unfinished)", "1.90 (unfinished)"], "moved_with_spin": false, "rise_in_the_cell's_pressure_from_start_to_top_GPa": 0.0}, "notes_on_the_results": {"doubts": ["The motion across the top is chiefly that of other atoms, so the barrier of the hopping atom's own step may differ."]}}, {"cell": 3, "solution_energy_eV": {"r²SCAN": -0.1, "PBEsol": 0.01, "RPBE": -0.08}, "barrier_eV": {"r²SCAN": 1.8, "PBEsol": 1.65, "RPBE": 1.65}, "top_over_the_element_eV": {"r²SCAN": 1.71, "PBEsol": 1.66, "RPBE": 1.57}, "end_over_start_eV": {"r²SCAN": -0.15, "PBEsol": -0.25, "RPBE": -0.12}, "log10_of_the_hop's_rate_per_s": {"100 °C": {"r²SCAN": -11.5, "PBEsol": -9.4, "RPBE": -9.4, "spread": 2.1}, "400 °C": {"r²SCAN": -0.4, "PBEsol": 0.8, "RPBE": 0.8, "spread": 1.2}}, "host_settled_by_eV": {"r²SCAN": 0.27}, "in_r²SCAN": {"start's_distance_from_the_void_Å": 1.0, "at_the_start": {"neighbours": {"Si": {"count": 6, "shortest_Å": 2.34, "mean_Å": 2.58}, "Ti": {"count": 8, "shortest_Å": 2.74, "mean_Å": 3.05}}, "charge_e": -0.27, "volume_Å³": 17.2, "moment_μB": 0.0, "atoms_near": "Si 1.30 -1.56 -1.17; Si -1.83 1.67 0.17; Si 0.67 2.06 -1.27; Si -0.85 -1.71 1.78; Ti 2.67 0.56 -0.24; Ti 1.64 -1.60 1.55; Si -0.58 -2.70 -0.31; Si 1.57 0.93 2.10; Ti -2.62 -0.92 0.23; Ti -0.99 0.70 2.58; Ti -1.71 1.06 -2.35; Ti 0.70 3.03 1.13; Ti 1.10 0.25 -3.18; Ti -0.93 -1.93 -2.77"}, "host_atoms_displaced_over_1_Å_at_the_start": {"Si": 4, "Ti": 2}, "rise_in_the_cell's_pressure_on_insertion_GPa": 1.58, "estimated_change_at_a_relaxed_volume_eV": {"solution_energy": -0.16, "barrier": 0.0}, "at_the_top": {"neighbours": {"Si": {"count": 4, "shortest_Å": 2.4, "mean_Å": 2.56}, "Ti": {"count": 6, "shortest_Å": 2.63, "mean_Å": 2.93}}, "charge_e": -0.33, "volume_Å³": 19.0, "moment_μB": 0.0, "atoms_near": "Si 1.12 -1.43 1.57; Si 0.11 2.56 0.26; Si -1.12 -2.23 0.81; Ti 0.87 0.73 -2.37; Si 0.81 -1.92 -1.64; Ti -1.68 -1.42 -1.56; Ti 2.04 1.05 1.62; Ti -2.18 1.50 -1.03; Si -1.96 1.95 1.56; Si 2.99 0.89 -0.85; Ti 2.87 -1.58 -0.14; Ti -2.94 -0.47 1.46; Si -1.15 -1.43 3.00"}, "moving_most_across_the_top": "the guest", "at_the_end": {"neighbours": {"Si": {"count": 6, "shortest_Å": 2.47, "mean_Å": 2.6}, "Ti": {"count": 6, "shortest_Å": 2.63, "mean_Å": 2.96}}, "charge_e": -0.17, "volume_Å³": 17.1, "moment_μB": 0.0}, "jump_Å": 2.78, "neighbours_left_behind": 8, "other_atoms_that_moved_over_1_Å": ["Ti 2.1", "Si 1.9"], "band": [[0.0, 0.0], [0.1, 0.51], [0.3, 0.97], [0.9, 1.46], [1.7, 1.9], [2.1, 1.44], [2.3, 0.8], [2.4, 0.6], [2.5, 0.38], [2.7, 0.24], [2.8, -0.13]], "other_bands'_tops_eV": ["1.97", "2.22", "2.64 (unfinished)", "2.73 (unfinished)", "2.83 (unfinished)", "2.87 (unfinished)"], "moved_with_spin": false, "rise_in_the_cell's_pressure_from_start_to_top_GPa": 0.03}}, {"cell": 3, "solution_energy_eV": {"PBEsol": 0.01, "RPBE": 0.12}, "barrier_eV": {"PBEsol": 2.01, "RPBE": 1.88}, "top_over_the_element_eV": {"r²SCAN": 2.18, "PBEsol": 2.02, "RPBE": 1.99}, "end_over_start_eV": {"PBEsol": 1.38}, "log10_of_the_hop's_rate_per_s": {"100 °C": {"r²SCAN": -14.4, "PBEsol": -14.2, "RPBE": -12.5, "spread": 1.9}, "400 °C": {"r²SCAN": -2.0, "PBEsol": -1.9, "RPBE": -0.9, "spread": 1.1}}, "in_r²SCAN": {"start's_distance_from_the_void_Å": 1.3, "at_the_start": {"neighbours": {"Si": {"count": 7, "shortest_Å": 2.54, "mean_Å": 2.69}, "Ti": {"count": 7, "shortest_Å": 2.63, "mean_Å": 3.13}}, "charge_e": 0.05, "volume_Å³": 17.1, "moment_μB": 0.0, "atoms_near": "Si 0.69 1.78 -1.69; Si 1.62 -1.59 -1.19; Si -2.24 -0.45 -1.30; Ti -2.19 0.72 1.27; Si 2.38 -0.63 0.93; Si -0.98 -1.28 2.24; Si -1.60 2.10 -0.94; Ti 0.68 -2.60 0.97; Si -0.43 2.56 1.30; Ti 2.04 2.11 0.74; Ti -0.72 -2.52 -1.54; Ti 3.08 0.67 -1.26; Ti 1.11 -0.07 3.22; Ti -2.77 -2.22 0.48"}, "host_atoms_displaced_over_1_Å_at_the_start": {"Si": 2, "Ti": 3}, "rise_in_the_cell's_pressure_on_insertion_GPa": 1.21, "estimated_change_at_a_relaxed_volume_eV": {"solution_energy": -0.05, "barrier": -0.04}, "at_the_top": {"neighbours": {"Si": {"count": 5, "shortest_Å": 2.57, "mean_Å": 2.66}, "Ti": {"count": 6, "shortest_Å": 2.69, "mean_Å": 2.95}}, "charge_e": -0.12, "volume_Å³": 18.1, "moment_μB": 0.0, "cell's_moment_μB": 1.7, "atoms_near": "Si 0.66 -1.46 -2.01; Si 2.23 -1.36 -0.08; Ti 0.57 -0.59 2.56; Si -0.06 1.31 -2.35; Si -1.10 2.41 0.52; Si -1.68 -1.48 1.54; Ti 1.39 2.33 -0.25; Ti -0.02 -2.73 0.16; Ti -2.79 0.48 0.35; Si 1.36 1.77 2.19; Ti 2.36 0.46 -2.03; Si -1.70 0.71 2.92; Si -2.36 1.85 -1.90; Ti 3.32 0.29 1.31"}, "moving_most_across_the_top": "the guest", "at_the_end": {"neighbours": {"Si": {"count": 4, "shortest_Å": 2.31, "mean_Å": 2.43}, "Ti": {"count": 7, "shortest_Å": 2.44, "mean_Å": 2.96}}, "charge_e": -0.52, "volume_Å³": 18.2, "moment_μB": 0.0}, "jump_Å": 2.62, "neighbours_left_behind": 9, "other_atoms_that_moved_over_1_Å": ["Si 1.7", "Ti 1.5", "Ti 1.4", "Si 1.4"], "band": [[0.0, 0.0], [0.1, 0.23], [1.1, 1.87], [1.6, 1.41], [1.7, 0.99], [1.7, 0.67], [1.7, 0.75], [1.8, 1.0], [1.8, 0.84], [2.0, 1.17], [2.6, 1.18]], "band's_warnings": ["neb_end_point"], "other_bands'_tops_eV": ["1.87", "1.87", "1.97", "1.97", "2.22 (unfinished)", "2.22 (unfinished)"], "moved_with_spin": false, "rise_in_the_cell's_pressure_from_start_to_top_GPa": 0.37}}], "run_times": ["a search for paths on the learned potential PET-MAD-S 1.6 (109 atoms): 6,776 s on 16 vCPUs (AMD EPYC).", "r²SCAN relaxations and elastic bands in our DFT code, for a guest in a void, 14 runs (109 atoms): 41 to 111 s each on one H200.", "searches for saddles and their ends with a learned potential, and not DFT, 8 runs (109 atoms): 112 to 182 s each on one shared H100.", "searches for lower electronic states, and single points in r²SCAN, PBEsol and RPBE, in our DFT code, 9 runs (108 to 109 atoms): 31 to 128 s each on one H200.", "a search for paths on the learned potential PET-MAD-S 1.6, 2 runs (109 atoms): 2,076 to 2,444 s each on 4 vCPUs (AMD EPYC).", "r²SCAN relaxations and elastic bands in our DFT code, for a guest in a void, 3 runs (109 atoms): 64 to 97 s each on one H100.", "searches for lower electronic states, and single points in r²SCAN, PBEsol and RPBE, in our DFT code, 2 runs (108 to 109 atoms): 35 to 120 s each on one H100.", "r²SCAN relaxation of an element's crystal in our DFT code (1 atoms): 9 s on 8 vCPUs (AMD EPYC).", "PBEsol relaxation of an element's crystal in our DFT code (1 atoms): 7 s on 8 vCPUs (AMD EPYC).", "RPBE relaxation of an element's crystal in our DFT code (1 atoms): 6 s on 8 vCPUs (AMD EPYC)."]}